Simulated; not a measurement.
{"formula": "Cs2CrTe3O12", "space_group": "R-3m", "property": "magnetocrystalline anisotropy and orbital moments", "method": {"name": "r²SCAN with spin–orbit coupling, in the projected form, by second variation", "program": "dft", "known_error": "Our tests hardly cover such a crystal, and so don't give its error. r²SCAN has no unique form for spins that can tilt. On 60 random magnets with small cells, in the DFT code but with older PAW data and coarser k-meshes, the spin–orbit part in its multicollinear form, which we trust less, differed from the projected form's by a median of 21%, and had the other sign for 6. In the projected form, second variation came within 10% of self-consistent runs for 56 of the 58 of those that had both."}, "notes": ["These values belong to the calculated collinear order, which may well not be the real one, and another order would have others.", "The anisotropy is for 0 K, and includes the dipolar energy. We haven't tested the orbital moments against measurements.", "The remaining notes are on the crystal's structure and ground state.", "r²SCAN can choose the wrong magnetic order, or give one to a crystal that really has none."], "caution": "Some of these results are doubtful; see the notes after them.", "values": {"anisotropy_constant_MJ_per_m3": 0.075, "anisotropy_energy_meV_per_magnetic_atom": 0.12, "easy_axis": "[0.13 0.25 1]", "hard_axis": "[0.50 1 −0.03]", "direction_is_clear_of_the_known_error": null, "orbital_moments_μB": {"spins along [0.13 0.25 1]": {"Cr": -0.045}, "spins along a": {"Cr": -0.036}}}, "structure": {"cell": {"a": 7.207, "c": 17.225}, "sites": [["Cs", "6c", 0, 0, 0.3708], ["Cr", "3a", 0, 0, 0], ["Te", "9d", 0.5, 0, 0.5], ["O", "18h", 0.127, 0.873, 0.9386], ["O", "18h", 0.1303, 0.8697, 0.1933]], "relaxed_in": "r²SCAN", "starting_structure": "a guess, made by putting other elements into another crystal's structure, and relaxing or resizing it with learned potentials"}, "ground_state": {"method": "r²SCAN", "program": "dft", "energy_above_hull_meV_per_atom": 0, "magnetic_order": "antiferromagnetic"}, "notes_on_the_results": {"notes": ["In the calculated order, spins are opposed in 1/3 of the Cr–Cr pairs at 7.09 Å and in 2/3 at 7.21 Å. The real crystal's pattern can be another.", "These values may be far off, even in sign, since it is an insulator whose Cr has 2 of one spin's d orbitals, and none of the other's, over 80% full.", "Spin–orbit coupling is added to the collinear state by second variation. In r²SCAN the spin moments within atomic spheres are Cr ±1.64 μB. Without spin–orbit coupling, and on a rough k-mesh, the gap is about 0.5 eV.", "The easiest direction comes out as [0.13 0.25 1]. Spins along a cost 0.120 meV per magnetic atom more, and along [0.50 1 −0.03], the hardest, 0.238. The barrier between the first two is K = 0.075 MJ/m³. In our tests on insulators semilocal functionals have missed by as much as this K, so which direction is easiest is in some doubt. The order has less symmetry than the crystal, and this is for the domain whose spins are reversed by the shortest step along [1 2 −1] and kept by that along [211].", "In meV per magnetic atom, the energy along a less that along [0.13 0.25 1] is made of +0.121 from spin–orbit coupling in second variation and −0.001 from the dipolar fields between the atoms (without a sample's shape). Half the change in each element's spin–orbit energy is Cs −0.012, Cr +0.114, Te +0.012, O +0.008. That splits what two elements cause together equally between them, and would add up to the first part if second order were exact.", "Orbital moments are means over a site's atoms, projected on orthogonalised (Löwdin) atomic orbitals, in second variation, and positive where parallel to the atom's spin.", "The dipolar part is summed over the spin density of the run without spin–orbit coupling. It leaves out each atom's field on itself, taking an atom to be all the points that lie nearest to it. With touching spheres as the atoms, it would be +0.000 meV per magnetic atom, in place of −0.001.", "In its projected form, r²SCAN sees the spin density only along the direction that is being tested, so a tilt of the spins away from that direction has no exchange field.", "The finest k-mesh has 256 points, with a smearing of 0.05 eV. The directions are compared by their free energies at that smearing. The PAW data and the cutoff, of 594 eV, are the defaults of the DFT code.", "The remaining notes are on the crystal's structure and ground state.", "In its magnetic order, a distortion strains the crystal by up to 0.4% and shifts atoms by up to 0.03 Å, which is averaged out in the structure that is given.", "Without a U, the gap in r²SCAN of a compound with moments on an open d shell can be several times too narrow."]}, "run_times": {"this_property": ["r²SCAN single point (36 atoms, 32 k-points, spin-polarised): 44 s on 8 vCPUs (Intel Xeon).", "NumPy and SciPy, dipolar sum over the spin density: 29 s on 8 vCPUs (Intel Xeon).", "r²SCAN single point with force-theorem magnetic anisotropy, continued from the converged state, 2 runs (36 atoms, 32 k-points, spin-polarised): 2.9 min and 8.8 min (256-point k-mesh for the non-self-consistent bands) on 8 vCPUs (Intel Xeon).", "Together these used 1.7 vCPU-hours."]}}